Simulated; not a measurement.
{"formula": "Ni8ZnSn2", "space_group": "Immm", "property": "magnetic ground state among collinear orders", "method": {"name": "r²SCAN", "program": "dft", "known_error": "On metals of V to Ni other than oxides and halides in our tests, it told rightly whether a magnet has a net moment or is an antiferromagnet in 82 of 96, made strong magnets' net moments 14% too large on average, and gave moments to 13 of 22 that have no magnetic order. Its competing phases and elements may have used any of our builds. Put on one zero, their energies agreed within 0.13 meV per atom in nine of ten, but about one magnetic run in fifty ended in another state."}, "notes": ["The moments are spins alone, and a site's is that within a sphere whose radius is about 0.4 of its atom's shortest bond.", "A label such as Ni1 counts that element's sites, in the structure's order.", "The values with spin–orbit coupling rest on a further run, with no atom moved and the spins started along c. All the others leave it out.", "Moments that are too large can reverse the polarisation's sign, as they do in iron.", "In our tests r²SCAN made most magnetic metals' net moments too large, a few by over half. A weak moment can be several times too large, and even a large one may not be real."], "caution": "Some of these results are doubtful; see the notes after them.", "structure": {"cell": {"a": 3.609, "b": 7.26, "c": 10.712}, "sites": [["Ni", "4g", 0, 0.2262, 0], ["Ni", "4i", 0, 0, 0.1704], ["Ni", "8l", 0, 0.2596, 0.334], ["Zn", "2b", 0, 0.5, 0.5], ["Sn", "4j", 0.5, 0, 0.3511]], "relaxed_in": "r²SCAN", "starting_structure": "a calculated one from the Alexandria database"}, "values": {"magnetic_order": "ferromagnetic", "kind_of_order_is_decided_in_this_method": true, "net_moment_μB_per_formula_unit": 2.07, "magnetisation_T": 0.17, "site_moments_μB": {"Ni1": 0.25, "Ni2": 0.43, "Ni3": 0.25}, "spin_polarisation_at_fermi_level_percent": -57, "with_spin_orbit": {"sizes_of_spin_moments_μB": {"Ni": {"from": 0.21, "to": 0.37}}, "net_spin_moment_μB_per_formula_unit": 1.76}, "without_it_on_the_same_k_points": {"sizes_of_spin_moments_μB": {"Ni": {"from": 0.22, "to": 0.37}}, "net_spin_moment_μB_per_formula_unit": 1.79}, "list_of_orders": [{"order": "parallel spins", "energy_meV_per_magnetic_atom": 0}, {"order": "spins opposed in none of the Ni2–Ni2 pairs at 3.61 Å, all at 4.40 Å and none at 7.06 Å (0.2 μB on only half of the Ni)", "energy_meV_per_magnetic_atom": 5.4}, {"order": "spins opposed in all of the Ni2–Ni2 pairs at 3.61 Å, half at 4.40 Å and all at 7.06 Å (0.2 μB on only 1/4 of the Ni)", "energy_meV_per_magnetic_atom": 5.9}]}, "ground_state": {"method": "r²SCAN", "program": "dft", "energy_above_hull_meV_per_atom": 70}, "notes_on_the_results": {"notes": ["By their coarse meshes of k-points, the list's energies can be several meV off.", "The polarisation is averaged over about 0.1 eV, and is negative since it favours the minority spin.", "DFT often gives a metal weak moments that the real one lacks, so this one's may not be real.", "This is the lowest state found from 20 collinear starts. The list's distances and energies, per Ni, are from rougher runs with fewer k-points, on the structure relaxed from parallel spins. With the two compared states relaxed and with the full k-points, the best other state (spins opposed in all of the Ni3–Ni3 pairs at 2.55 Å, none of Ni2–Ni2 at 3.61 Å, all at 4.40 Å and none at 7.06 Å) lies 4.5 meV per Ni higher. The list leaves out further states, from +6.7 up."]}}